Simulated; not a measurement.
{"series": "Core levels after a step on α-cristobalite SiO₂(101) with 4.9 single silanols per nm²: first M(OEt)₄ binds at O–H and loses OEt as EtOH; and in this step H₂O replaces the grafted group's OEt with OH, releasing EtOH", "what_changes": "the central atom M", "about": "These values are gathered from the members' own records, and the series may have further members that aren't given here. A pair of members is compared in the methods that have both. The methods disagree on it if two put it in opposite orders, each by more than any stated margin, and it's otherwise too close to tell if one is within that margin. Signs are counted likewise. A percentage is null where the mean size is within the margin. Agreement between methods doesn't show that they're right.", "quantities": [{"quantity": "O 1s binding energy from the clean face's vacuum level, in eV", "methods_and_checks": ["Plane-wave PAW DFT in VASP 6.6.1, as the difference of total energies with and without a core hole, corrected on a surface for the hole's periodic images. Each functional takes the same structure, which r²SCAN+rVV10 in our DFT code relaxed, mostly from a learned potential's proposal. Each element's binding energies are tied to one measured line, so the functionals' agreement on their size shows little, and it's their changes between members that test them. The runs have a frozen core, and on our test molecules r²SCAN's 2p shifts of Al, Si, P and S were on average 6 to 7% larger than all-electron PySCF's, by up to 0.6 eV, and some metals' were off by as large a share or more. A small shift whose initial- and final-state parts nearly cancel can be off by a larger one. A member with unlike atoms of an element gives the sort that its note names. Unless the quantity names an element, that atom can be of another element from one member to the next, as the one that binds comes first. Outside metals each face has its own zero, its vacuum level, so a change of binding energy between faces includes that of their potentials, and spectra wouldn't show it as it stands. Members can differ in their site and coverage, and their own records have the known errors."], "members": [{"member": "Hf", "note": "1s of O in C4H11HfO3, bonded to C and Hf; its sort is unchecked against measurements", "r²SCAN": 537.02, "HSE06": 536.99, "PBEsol": 537.13}, {"member": "Si", "note": "1s of O in C4H11O3Si, bonded to H and Si; its sort is unchecked against measurements", "r²SCAN": 538.85, "HSE06": 538.83, "PBEsol": 538.82}], "agreement": {"margin": 0.1, "all methods": {"on_each_member's_sign": {"agree": 2, "disagree": 0}, "on_each_pair's_order": {"agree": 1, "disagree": 0}}, "HSE06 against r²SCAN": {"on_each_member's_sign": {"agree": 2, "disagree": 0}, "on_each_pair's_order": {"agree": 1, "disagree": 0}, "mean_difference": -0.025, "mean_absolute_difference_as_percent_of_the_mean_size": 0.0, "mean_absolute_difference_in_changes_between_members_as_percent_of_their_mean_size": 0.5}, "PBEsol against r²SCAN": {"on_each_member's_sign": {"agree": 2, "disagree": 0}, "on_each_pair's_order": {"agree": 1, "disagree": 0}, "mean_difference": 0.04, "mean_absolute_difference_as_percent_of_the_mean_size": 0.0, "mean_absolute_difference_in_changes_between_members_as_percent_of_their_mean_size": 7.7}}}, {"quantity": "C 1s binding energy from the clean face's vacuum level, in eV", "methods_and_checks": ["Plane-wave PAW DFT in VASP 6.6.1, as the difference of total energies with and without a core hole, corrected on a surface for the hole's periodic images. Each functional takes the same structure, which r²SCAN+rVV10 in our DFT code relaxed, mostly from a learned potential's proposal. Each element's binding energies are tied to one measured line, so the functionals' agreement on their size shows little, and it's their changes between members that test them. The runs have a frozen core, and on our test molecules r²SCAN's 2p shifts of Al, Si, P and S were on average 6 to 7% larger than all-electron PySCF's, by up to 0.6 eV, and some metals' were off by as large a share or more. A small shift whose initial- and final-state parts nearly cancel can be off by a larger one. A member with unlike atoms of an element gives the sort that its note names. Unless the quantity names an element, that atom can be of another element from one member to the next, as the one that binds comes first. Outside metals each face has its own zero, its vacuum level, so a change of binding energy between faces includes that of their potentials, and spectra wouldn't show it as it stands. Members can differ in their site and coverage, and their own records have the known errors."], "members": [{"member": "Hf", "note": "1s of C in C4H11HfO3, bonded to 2 H, O and C; its sort is unchecked against measurements", "r²SCAN": 291.77, "HSE06": 291.81, "PBEsol": 291.73}, {"member": "Si", "note": "1s of C in C4H11O3Si, bonded to 2 H, O and C; its sort is unchecked against measurements", "r²SCAN": 292.18, "HSE06": 292.22, "PBEsol": 292.12}], "agreement": {"margin": 0.1, "all methods": {"on_each_member's_sign": {"agree": 2, "disagree": 0}, "on_each_pair's_order": {"agree": 1, "disagree": 0}}, "HSE06 against r²SCAN": {"on_each_member's_sign": {"agree": 2, "disagree": 0}, "on_each_pair's_order": {"agree": 1, "disagree": 0}, "mean_difference": 0.04, "mean_absolute_difference_as_percent_of_the_mean_size": 0.0, "mean_absolute_difference_in_changes_between_members_as_percent_of_their_mean_size": 0.0}, "PBEsol against r²SCAN": {"on_each_member's_sign": {"agree": 2, "disagree": 0}, "on_each_pair's_order": {"agree": 1, "disagree": 0}, "mean_difference": -0.05, "mean_absolute_difference_as_percent_of_the_mean_size": 0.0, "mean_absolute_difference_in_changes_between_members_as_percent_of_their_mean_size": 4.9}}}, {"quantity": "shift from the substrate's own line, of a surface atom that the species has changed, in eV", "methods_and_checks": ["Plane-wave PAW DFT in VASP 6.6.1, as the difference of total energies with and without a core hole, corrected on a surface for the hole's periodic images. Each functional takes the same structure, which r²SCAN+rVV10 in our DFT code relaxed, mostly from a learned potential's proposal. Each element's binding energies are tied to one measured line, so the functionals' agreement on their size shows little, and it's their changes between members that test them. The runs have a frozen core, and on our test molecules r²SCAN's 2p shifts of Al, Si, P and S were on average 6 to 7% larger than all-electron PySCF's, by up to 0.6 eV, and some metals' were off by as large a share or more. A small shift whose initial- and final-state parts nearly cancel can be off by a larger one. A member with unlike atoms of an element gives the sort that its note names. Unless the quantity names an element, that atom can be of another element from one member to the next, as the one that binds comes first. Outside metals each face has its own zero, its vacuum level, so a change of binding energy between faces includes that of their potentials, and spectra wouldn't show it as it stands. Members can differ in their site and coverage, and their own records have the known errors."], "members": [{"member": "Hf", "note": "1s of surface O bonded to Si, and to Hf of the species; its sort is unchecked against measurements", "r²SCAN": -1.02, "HSE06": -1.01, "PBEsol": -0.96}, {"member": "Si", "note": "1s of surface O bonded to Si, and to Si of the species; its sort is unchecked against measurements", "r²SCAN": 0.11, "HSE06": 0.1, "PBEsol": 0.12}], "agreement": {"margin": 0.1, "all methods": {"on_each_member's_sign": {"agree": 1, "disagree": 0, "too_close_to_tell": 1}, "on_each_pair's_order": {"agree": 1, "disagree": 0}}, "HSE06 against r²SCAN": {"on_each_member's_sign": {"agree": 1, "disagree": 0, "too_close_to_tell": 1}, "on_each_pair's_order": {"agree": 1, "disagree": 0}, "mean_difference": 0.0, "mean_absolute_difference_as_percent_of_the_mean_size": 1.8, "mean_absolute_difference_in_changes_between_members_as_percent_of_their_mean_size": 1.8}, "PBEsol against r²SCAN": {"on_each_member's_sign": {"agree": 2, "disagree": 0}, "on_each_pair's_order": {"agree": 1, "disagree": 0}, "mean_difference": 0.035, "mean_absolute_difference_as_percent_of_the_mean_size": 6.2, "mean_absolute_difference_in_changes_between_members_as_percent_of_their_mean_size": 4.4}}}]}